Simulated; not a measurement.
{"formula": "PtAlGe", "space_group": "F-43m", "property": "plasma frequency and Fermi velocity", "method": {"name": "r²SCAN", "program": "The DFT code and BoltzTraP2 26.3.1", "known_error": "In our tests on 28 metals, its plasma frequencies missed the measured ones by 13% in the median and were mostly too high, most of all in the magnets Fe and FeSn, at 1.7 and 2.6 times the measured."}, "notes": ["BoltzTraP2 interpolated the bands from 145 irreducible k-points. The sums over the Fermi surface are at 300 K, without spin–orbit coupling. The plasma frequency is Drude's, unscreened. All electrons are taken to have one mean free path λ, which isn't calculated. Correlations that make electrons heavier are left out."], "values": {"plasma_frequency_eV": 7.01, "rms_fermi_velocity_1e5_m_per_s": 9.9, "resistivity_times_mean_free_path_1e-16_ohm_m2": 10.6}, "structure": {"cell": {"a": 5.926}, "sites": [["Pt", "4a", 0, 0, 0], ["Al", "4c", 0.25, 0.25, 0.25], ["Ge", "4d", 0.75, 0.75, 0.75]], "relaxed_in": "r²SCAN", "starting_structure": "a calculated one from the Alexandria database"}, "ground_state": {"method": "r²SCAN", "program": "dft", "energy_above_hull_meV_per_atom": 55, "magnetic_order": "none"}, "notes_on_the_results": {"notes": ["On their own k-mesh, these sums have 0.33 states per eV and atom at the Fermi level."]}, "run_times": {"this_property": ["r²SCAN single point with band energies, 3 runs (3 atoms, 1,024 k-points): from 6 s (bands at 56 k-points) to 9 s (bands at 320 k-points) on 4 vCPUs (AMD EPYC), summing to 22 s.", "BoltzTraP2, band interpolation and Boltzmann transport, 2 runs (3 atoms, 3 bands): 7 s (56 irreducible k-points) and 8 s (145 irreducible k-points) on 4 vCPUs (AMD EPYC).", "Together these used 2.5 vCPU-minutes."]}}